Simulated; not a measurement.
{"formula": "BaGa2O4", "space_group": "C2", "property": "electric field gradients and quadrupole couplings", "method": {"name": "r²SCAN", "program": "dft", "known_error": "In our tests on 74 crystals, 83 quadrupole couplings of various elements lay typically 10% from the measured ones, and within 25% four times in five, though small ones can be far off."}, "notes": ["The gradients are for atoms at rest. Vzz is the tensor's principal value of largest size. A coupling is the size of eQVzz/h, for the isotope's tabulated quadrupole moment Q (Stone, IAEA, INDC(NDS)-0833, 2021). A site's number counts its element's sites in the structure's order.", "The remaining notes are on the crystal's structure and ground state.", "The gap in r²SCAN is typically 20 to 30% too narrow, by our tests."], "caution": "Some of these results are doubtful; see the notes after them.", "structure": {"cell": {"a": 5.501, "b": 10.366, "c": 8.57, "beta": 95.6}, "sites": [["Ba", "2a", 0, 0, 0], ["Ba", "2b", 0, 0.0782, 0.5], ["Ga", "4c", -0.0052, 0.7412, 0.3113], ["Ga", "4c", 0.0647, 0.319, 0.1838], ["O", "2a", 0, 0.4062, 0], ["O", "2b", 0, 0.6568, 0.5], ["O", "4c", 0.166, 0.9026, 0.7097], ["O", "4c", 0.1878, 0.2616, 0.7172], ["O", "4c", 0.2499, 0.6655, 0.8245]], "relaxed_in": "r²SCAN", "starting_structure": "a calculated one from the Alexandria database"}, "values": {"sites": {"Ba1": {"Vzz_1e21_V_per_m2": -10.2, "asymmetry": 0.86, "isotope": "137Ba", "quadrupole_coupling_size_MHz": 58.0, "highest_NQR_line_MHz": 32.4}, "Ba2": {"Vzz_1e21_V_per_m2": 12.4, "asymmetry": 0.88, "isotope": "137Ba", "quadrupole_coupling_size_MHz": 71.0, "highest_NQR_line_MHz": 39.8}, "Ga1": {"Vzz_1e21_V_per_m2": 7.39, "asymmetry": 0.51, "Vzz_axis": "at 76° to its shortest bond (to O)", "isotope": "69Ga", "quadrupole_coupling_size_MHz": 30.5, "highest_NQR_line_MHz": 15.9}, "Ga2": {"Vzz_1e21_V_per_m2": 7.76, "asymmetry": 0.35, "Vzz_axis": "at 79° to its shortest bond (to O)", "isotope": "69Ga", "quadrupole_coupling_size_MHz": 32.1, "highest_NQR_line_MHz": 16.4}, "O1": {"Vzz_1e21_V_per_m2": 7.0, "asymmetry": 0.72, "isotope": "17O", "quadrupole_coupling_size_MHz": 4.33, "highest_NQR_line_MHz": 1.2}, "O2": {"Vzz_1e21_V_per_m2": 6.99, "asymmetry": 0.79, "isotope": "17O", "quadrupole_coupling_size_MHz": 4.33, "highest_NQR_line_MHz": 1.19}, "O3": {"Vzz_1e21_V_per_m2": -5.23, "asymmetry": 0.76, "isotope": "17O", "quadrupole_coupling_size_MHz": 3.24, "highest_NQR_line_MHz": 0.89}, "O4": {"Vzz_1e21_V_per_m2": 9.68, "asymmetry": 0.13, "isotope": "17O", "quadrupole_coupling_size_MHz": 5.99, "highest_NQR_line_MHz": 1.79}, "O5": {"Vzz_1e21_V_per_m2": -5.32, "asymmetry": 0.9, "isotope": "17O", "quadrupole_coupling_size_MHz": 3.29, "highest_NQR_line_MHz": 0.886}}}, "ground_state": {"method": "r²SCAN", "program": "dft", "energy_above_hull_meV_per_atom": 129, "magnetic_order": "none"}, "notes_on_the_results": {"notes": ["By Löwdin's projections, Ga1's p orbital along the axis of Vzz holds 0.41 electrons, and the two across it 0.44 each on average; Ga2's p orbital along the axis of Vzz holds 0.41 electrons, and the two across it 0.44 each on average. These counts move charge from anions to cations, so they compare only between sites with like neighbours, and to about 0.03 electron. In our tests an imbalance of under 0.2 electron followed the gradient poorly.", "Where the asymmetry is near 1, Vzz's sign and axis say little.", "The remaining notes are on the crystal's structure and ground state.", "The crystal lies 129 meV per atom above another structure of this formula, one built by analogy with a form of BaFe₂O₄, in space group Cmc2_1."]}, "run_times": {"this_property": ["r²SCAN single point with electric field gradients (14 atoms, 196 k-points): 13 s on 16 vCPUs (AMD EPYC).", "r²SCAN single point (14 atoms, 196 k-points): 15 s on 16 vCPUs (AMD EPYC).", "Together these used 7.5 vCPU-minutes."]}}